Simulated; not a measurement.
{"formula": "Cs2GaP3O10", "space_group": "P2_1/c", "property": "orbital make-up of the electronic states", "method": {"name": "r²SCAN, with Löwdin's projections of the states", "program": "our DFT code", "known_error": "In our tests on 61 crystals, our DFT code and VASP agreed within 0.05 eV on a centre and 1 point on a share nine times in ten, but another choice of orbitals often changes a share by 10 to 60% of itself, and typically moves a centre by 0.1 eV, or by 0.3 for an early metal's d and 0.7 for a metal's p."}, "notes": ["Our DFT code projects the states on free atoms' orbitals, made orthogonal by Löwdin's method, and our own script averages over energy, so counts and shares are approximate.", "A shell's centre is the mean energy of the middle 80% of its filled states, over all its element's atoms, and its marks are the means around their 10% and 90% points. Its count includes its share of the bonds, so a formally empty shell has one too.", "What a shell has below the lowest energy that is counted, as in the 2s bands of N, O and F, is left out, so its count can be short.", "Energies are from the valence-band top, and states are counted down to −12 eV, or −17 for Cs 5p and Ga 4s. A shell may have gaps between its marks, so its centre is a mean and needn't be a level. Weight in a distant band can pull a mark far out, and the centre too.", "The shares of the highest filled and the lowest empty state are means over any states that are degenerate with them. Those within 0.3 eV can differ, since a flatter band nearby can outweigh that state.", "The empty d shell of Cs isn't projected on, so the other atoms' shares take in part of that weight.", "These states are calculated without spin–orbit coupling, which would split Cs 5p.", "The remaining notes are on the crystal's structure and ground state.", "The gap in r²SCAN is typically 20 to 30% too narrow, by our tests."], "caution": "Some of these results are doubtful; see the notes after them.", "values": {"filled_shells": {"Cs 5p": {"electrons_per_atom": 6.0, "centre_eV": -6.05, "lower_mark_eV": -6.5, "upper_mark_eV": -4.9}, "Ga 4s": {"electrons_per_atom": 0.5, "centre_eV": -7.73, "lower_mark_eV": -9.2, "upper_mark_eV": -3.8}, "Ga 4p": {"electrons_per_atom": 0.8, "centre_eV": -5.58, "lower_mark_eV": -7.6, "upper_mark_eV": -2.5}, "P 3p": {"electrons_per_atom": 1.1, "centre_eV": -5.56, "lower_mark_eV": -9.6, "upper_mark_eV": -2.2}, "O 2p": {"electrons_per_atom": 5.0, "centre_eV": -2.98, "lower_mark_eV": -7.2, "upper_mark_eV": -0.8}}, "shares_within_0.3_eV_of_the_valence_band_top_percent": {"O 2p": 97, "the rest": 2}, "shares_within_0.3_eV_of_the_conduction_band_bottom_percent": {"Ga 4s": 18, "O 2p": 4, "P 3p": 2, "the rest": 75}, "shares_of_the_highest_filled_state_percent": {"O 2p": 98, "the rest": 2}, "shares_of_the_lowest_empty_state_percent": {"Ga 4s": 16, "O 2p": 3, "P 3p": 2, "the rest": 80}}, "structure": {"cell": {"a": 12.373, "b": 9.015, "c": 9.577, "beta": 95.33}, "sites": [["Cs", "4e", 0.0387, 0.1028, 0.237], ["Cs", "4e", 0.3538, 0.1184, 0.994], ["Ga", "4e", 0.3469, 0.649, 0.8555], ["P", "4e", 0.1888, 0.715, 0.5686], ["P", "4e", 0.2413, 0.0359, 0.5796], ["P", "4e", 0.4515, 0.5811, 0.1789], ["O", "4e", 0.073, 0.668, 0.5558], ["O", "4e", 0.1762, 0.1645, 0.6174], ["O", "4e", 0.1888, 0.6133, 0.1279], ["O", "4e", 0.2405, 0.7195, 0.4299], ["O", "4e", 0.2602, 0.6282, 0.6785], ["O", "4e", 0.2656, 0.0227, 0.4283], ["O", "4e", 0.356, 0.0444, 0.6735], ["O", "4e", 0.4319, 0.6818, 0.3012], ["O", "4e", 0.4429, 0.6574, 0.0378], ["O", "4e", 0.4454, 0.5047, 0.7816]], "relaxed_in": "r²SCAN", "starting_structure": "a measured one from the Crystallography Open Database"}, "ground_state": {"method": "r²SCAN", "program": "our DFT code", "energy_above_hull_meV_per_atom": 0, "magnetic_order": "none"}, "notes_on_the_results": {"notes": ["The highest energy at which Cs 5p holds most of the states is −5.68 eV, with no empty range between that and the next filled states.", "The rest of the states lies in shells that aren't named, such as most elements' outer s, or in no orbital, as between the atoms. At the conduction-band bottom it is so large that the named shells are a poor description. Most metals' empty p shells aren't projected on, so their neighbours' counts and shares take in part of that weight."]}, "run_times": {"this_property": ["Our DFT code, r²SCAN single point with density of states (64 atoms, 3×3×3 k-mesh, 180-point k-mesh for the density of states): 4.9 min on 16 vCPUs (AMD EPYC)."]}}